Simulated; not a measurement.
{"formula": "Ti4Ni2P3", "space_group": "Amm2", "property": "plasma frequency and Fermi velocity", "method": {"name": "r²SCAN", "program": "The DFT code and BoltzTraP2 26.3.1", "known_error": "In our tests on 28 metals, its plasma frequencies missed the measured ones by 13% in the median and were mostly too high, most of all in the magnets Fe and FeSn, at 1.7 and 2.6 times the measured."}, "notes": ["BoltzTraP2 interpolated the bands from 292 irreducible k-points. The sums over the Fermi surface are at 300 K, without spin–orbit coupling. The plasma frequency is Drude's, unscreened. All electrons are taken to have one mean free path λ, which isn't calculated. Correlations that make electrons heavier are left out."], "values": {"plasma_frequency_eV": 2.08, "rms_fermi_velocity_1e5_m_per_s": 1.97, "resistivity_times_mean_free_path_1e-16_ohm_m2": 23.6, "lowest_plasma_frequency_eV": 1.62, "highest_plasma_frequency_eV": 2.45, "resistivity_times_mean_free_path_along_best_axis_1e-16_ohm_m2": 18.9, "resistivity_times_mean_free_path_along_worst_axis_1e-16_ohm_m2": 38.0}, "structure": {"cell": {"a": 3.46, "b": 10.777, "c": 6.314}, "sites": [["Ti", "2a", 0, 0, 0], ["Ti", "2b", 0.5, 0, 0.3434], ["Ti", "4d", 0, 0.2047, 0.3811], ["Ni", "4e", 0.5, 0.1273, 0.7152], ["P", "2a", 0, 0, 0.6116], ["P", "4e", 0.5, 0.1694, 0.082]], "relaxed_in": "r²SCAN", "starting_structure": "a calculated one, made by putting other elements into a structure from the Materials Project or the Crystallography Open Database and relaxing it with the learned potential PET-OMat"}, "ground_state": {"method": "r²SCAN", "program": "dft", "energy_above_hull_meV_per_atom": 15, "magnetic_order": "none"}, "notes_on_the_results": {"notes": ["The plasma frequency is 2.45 eV along b, 2.10 along c and 1.62 along a, with a root mean square of 2.08. On their own k-mesh, these sums have 0.56 states per eV and atom at the Fermi level.", "The resistivity times λ is 18.9 × 10⁻¹⁶ Ω m² along b, 21.0 along c and 38.0 along a, with a harmonic mean of 23.6."]}, "run_times": {"this_property": ["r²SCAN single point with band energies (9 atoms, 384 k-points, bands at 112 k-points): 28 s on 4 vCPUs (AMD EPYC).", "r²SCAN single point with band energies, 2 runs (9 atoms, 384 k-points): 14 s (bands at 320 k-points) and 15 s (bands at 292 k-points) on 16 vCPUs (AMD EPYC).", "BoltzTraP2, band interpolation and Boltzmann transport, 2 runs (9 atoms, 5 bands): 4 s (112 irreducible k-points) and 4 s (292 irreducible k-points) on 4 vCPUs (AMD EPYC).", "Together these used 10 vCPU-minutes."]}}